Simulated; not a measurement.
{"step": "cyclo[CH(SiH2)CHCHCHCH]* → cyclo[CH(SiH)CHCHCHCH]* + H*", "face": "NbSi₂(10-12)", "about": "Part of a network of reactions for the thermal atomic layer deposition of NbSi2 on itself. The slab was cut from the crystal at rev-vdW-DF2's lattice (a = 4.810, c = 6.607 Å), and is 7.6 Å thick, with its lowest 52% of atoms held and Si outermost. In rev-vdW-DF2 it had the lowest surface energy, by only 1 to 3%, of 24 endings of 6 low-index faces that aren't polar, each in its smallest cell, at chemical potentials midway between those of the film's equilibria with its two neighbouring solids. In rev-vdW-DF2's tests of this slab with Cl, CO and an adatom, a finer k-mesh than the energies' moved an energy of adsorption by up to 0.006 eV (0.5%), a wider cell (where the site was the same) by 0.01 eV (1.0%), and more held layers by 0.03 eV (2.5%), where the percentages are of those energies' mean size.", "method": "Plane-wave PAW DFT in our DFT code. rev-vdW-DF2 made the structures and vibrations, from starts that learned potentials proposed, and r²SCAN+rVV10, optB88-vdW and RPBE are single points on those structures. optB88-vdW is close kin to rev-vdW-DF2, so their agreement shows little, and RPBE has no dispersion, so it binds large fragments too weakly. A star marks what is adsorbed. Each fragment is alone in its cell on a clean face, where a film that grows is crowded and rough. Energies are electronic, with no zero-point energy unless they say so. The slab is Nb27Si60, with its lowest 45 atoms held, in a cell of 1.53 nm² by 25 Å, with a dipole correction. Its k-mesh is 2×2 shifted for structures and 3×3 shifted for energies, which are extrapolated from a Gaussian smearing of 0.2 eV. Each energy had a search for lower electronic states. rev-vdW-DF2's also tested for a magnet, and the other methods have spin only where it found one. Wavenumbers are with the slab held still, so by the reduced mass the stretch of a bond to one of its atoms is too low, by up to about half where that atom is much the lighter. Reactants and products are each at their lowest found, and apart, from runs that aren't among those timed here. Atoms count as bonded within 1.22 times the sum of their covalent radii plus 0.1 Å, and hollows of different stacking aren't told apart.", "search": "The learned potential PET-MAD began 18 scans and 40 guesses with the bonds half made, and refined the lowest, which it also tried at 24 other places. Another learned potential climbed from 32 copies of the lowest tops. DFT tried 2 of the lowest paths, and a lower one may exist. Moves between sites and conformers are taken to be faster than the step. One calculator jumped between all these structures, which is the likely cause of any warning on its trajectory's energy.", "known_errors": ["Against 15 barriers of small molecules on Ru, Rh, Ir and NiAl, derived from measurements (three are those of functionals that match molecular beams, one of them RPBE), the mean absolute error was 0.41 eV (46% of the mean size) in rev-vdW-DF2, 0.50 (55%) in r²SCAN+rVV10, 0.35 (39%) in optB88-vdW and 0.16 (18%) in RPBE. On average rev-vdW-DF2 put the 7 from the gas 0.56 eV (77%) too low, the 5 splittings on the surface 0.29 eV (31%) too low and the 3 recombinations 0.28 eV (22%) too high. In rev-vdW-DF2, 29 differences between them of over 0.2 eV (0.87 on average) were 58% off, and 86% had the right sign. So rev-vdW-DF2 missed our pass mark (0.2 eV and 25%, with differences under 50% off and 85% right in sign). RPBE met it. Trends between faces are barely tested. No measured case had a halogen, a precursor or a large ligand, or was on Mo or a silicide.", "A random 162 steps were searched again on PET-MAD alone, about three times as hard and from another seed. In rev-vdW-DF2 its top was over 0.1 eV lower (about 14% of a typical barrier) in 24, and that much higher in 11. Only 10 of the lower ones were converged saddles that lead to the products, and those were at most 0.5 eV lower.", "As a test of the program alone, VASP made r²SCAN+rVV10 single points on the same structures for 1099 steps of smaller fragments without spin. Its barriers differed from our DFT code's by a mean 0.004 eV (0.6% of their mean size), and by at most 0.03."], "outcome": "The top is a saddle that was converged on DFT's forces, with a negative curvature along its mode. DFT relaxations from its two sides gave the structures before and after it. Those could stop at 0.05 eV/Å, so either may be a shelf and no true minimum.", "top_above_the_reactants_eV": {"rev-vdW-DF2": 0.75, "r²SCAN+rVV10": 0.77, "optB88-vdW": 0.84, "RPBE": 0.79, "range": "0.09 eV, 11% of their mean size (0.09 eV without RPBE)"}, "reaction_energy_eV": {"rev-vdW-DF2": 0.01, "r²SCAN+rVV10": 0.05, "optB88-vdW": 0.08, "RPBE": -0.1, "range": "0.18 eV, of values near zero (0.07 eV without RPBE)", "signs": "differ, but only by RPBE's"}, "rates": {"about": "By transition-state theory, at kT/h over the highest in free energy of the top and the two sides, with no tunnelling, diffusion or count of equivalent paths. Where two fragments meet, a constant is per site, and is to be multiplied by both coverages. The adsorbate's atoms vibrate harmonically on a rigid slab, with imaginary modes and those under 50 cm⁻¹ raised to that, which understates the entropy of what is loosely bound.", "°C": [200, 300, 400], "forward": {"rev-vdW-DF2_zero_point_change_to_the_top_eV": -0.1, "rev-vdW-DF2_prefactor_over_the_top_at_300_°C_per_s": "1.4e+13", "log10_rate_constant_per_s": {"rev-vdW-DF2": [6.1, 7.4, 8.3], "r²SCAN+rVV10": [5.9, 7.2, 8.1], "optB88-vdW": [5.1, 6.6, 7.6], "RPBE": [5.7, 7.0, 8.0], "range": [1.0, 0.8, 0.7], "range_without_RPBE": [1.0, 0.8, 0.7]}}, "backward": {"rev-vdW-DF2_zero_point_change_to_the_top_eV": -0.04, "rev-vdW-DF2_prefactor_over_the_top_at_300_°C_per_s": "1.1e+13", "log10_rate_constant_per_s": {"rev-vdW-DF2": [5.5, 6.8, 7.8], "r²SCAN+rVV10": [5.7, 7.0, 8.0], "optB88-vdW": [5.3, 6.7, 7.7], "RPBE": [3.9, 5.6, 6.7], "range": [1.8, 1.4, 1.3], "range_without_RPBE": [0.4, 0.3, 0.3]}}}, "in_rev-vdW-DF2": {"apart": {"cyclo[CH(SiH2)CHCHCHCH]*": "Si to 2 Nb and 1 Si; H to 1 Nb; C to 1 Si (×2); C to 1 Nb (×2)", "H*": "H to 1 Nb and 1 Si", "cyclo[CH(SiH)CHCHCHCH]*": "Si to 2 Nb and 2 Si; H to 1 Nb; C to 1 Si (×2)"}, "along_the_path": {"before": {"eV_against_the_top_on_the_structures_mesh": -0.05, "parting_Si1–H2_Å": 1.73, "bonded": "Si to 2 Nb and 1 Si; H to 1 Nb (×2); C to 1 Si (×2)"}, "top": {"eV_against_the_top_on_the_structures_mesh": 0.0, "parting_Si1–H2_Å": 2.08, "bonded": "Si to 2 Nb and 1 Si; H to 1 Nb (×2); C to 1 Si (×2)"}, "after": {"eV_against_the_top_on_the_structures_mesh": -0.34, "parting_Si1–H2_Å": 2.84, "bonded": "Si to 2 Nb and 2 Si; H to 1 Nb and 1 Si; H to 1 Nb; C to 1 Si (×2)"}}, "at_the_top": {"bonds_to_the_slab_Å": {"Si1–Si(s)": [2.45], "Si1–Nb(s)": [2.51, 2.62], "H2–Nb(s)": [1.88], "H3–Nb(s)": [1.91], "C6–Si(s)": [1.96], "C12–Si(s)": [1.94]}, "own_bonds_Å": {"Si1–H3": 1.64, "Si1–C4": 1.95, "C4–C6": 1.55, "C6–C8": 1.51, "C8–C10": 1.36, "C4–C12": 1.55, "C10–C12": 1.5}, "bader_charge_e": -1.66, "bader_charges_e": {"Si1": 1.01, "C4": -0.57, "C6": -0.56, "C8": -0.12, "C10": -0.12, "C12": -0.58}, "work_function_eV": {"clean": 4.98, "with_it": 4.35}, "d_band_centre_of_the_bonded_atoms_when_clean_eV": 0.62, "largest_move_of_a_slab_atom_Å": 0.2, "wavenumbers_cm-1": "541i 123 134 170 212 242 307 346 381 425 481 559 596 646 711 733 752 853 864 901 950 978 993 1010 1071 1086 1138 1219 1220 1292 1361 1409 1464 1505 2941 2975 2978 3100 3117", "structure_Å": "Si1 0.00 0.00 0.96; H2 -0.59 1.95 0.56; H3 0.82 -1.41 1.11; C4 -1.49 -0.65 2.04; H5 -1.38 -0.42 3.12; C6 -1.63 -2.18 1.82; H7 -1.11 -2.79 2.57; C8 -3.12 -2.40 1.74; H9 -3.59 -3.38 1.86; C10 -3.78 -1.22 1.53; H11 -4.86 -1.10 1.45; C12 -2.82 -0.07 1.49; H13 -3.15 0.84 2.01; Nb(s) -0.29 1.30 -1.17; Nb(s) 1.13 -1.62 -0.77; Si(s) 2.15 0.85 0.15; Si(s) -1.19 -2.83 0.02; Si(s) -2.62 0.35 -0.40"}}, "run_times": ["a search for a fragment's poses with the learned potential PET-MAD (100 atoms): 366 s on 16 vCPUs (AMD EPYC).", "a search for a step's saddles with the learned potential PET-MAD (100 atoms): 1,286 s on 16 vCPUs (AMD EPYC).", "rev-vdW-DF2 search for a saddle and its ends in our DFT code, with the learned potential PET-MAD choosing the steps (100 atoms): 344 s on 16 vCPUs (AMD EPYC).", "rev-vdW-DF2 relaxation of a slab in our DFT code (87 atoms): 33 s on 16 vCPUs (AMD EPYC).", "rev-vdW-DF2 single point on a slab in our DFT code, with a search for lower electronic states, 3 runs (87 to 100 atoms): 16 to 238 s each on 16 vCPUs (AMD EPYC).", "r²SCAN+rVV10 single point on a slab in our DFT code, with a search for lower electronic states, 2 runs (87 to 100 atoms): 89 to 120 s each on 16 vCPUs (AMD EPYC).", "optB88-vdW single point on a slab in our DFT code, with a search for lower electronic states, 2 runs (87 to 100 atoms): 41 to 48 s each on 16 vCPUs (AMD EPYC).", "RPBE single point on a slab in our DFT code, with a search for lower electronic states, 2 runs (87 to 100 atoms): 24 to 44 s each on 16 vCPUs (AMD EPYC).", "searches for saddles and their ends with a learned potential, and not DFT (100 atoms): 20 s on one shared H100.", "rev-vdW-DF2 force constants of an adsorbate by finite differences in our DFT code, 3 runs (100 atoms): 300 to 353 s each on 16 vCPUs (AMD EPYC)."]}